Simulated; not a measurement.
{"formula": "Na2Cu2ThS4", "space_group": "C2/m", "property": "electric field gradients and quadrupole couplings", "method": {"name": "r²SCAN", "program": "dft", "known_error": "In our tests on 74 crystals, 83 quadrupole couplings of various elements lay typically 10% from the measured ones, and within 25% four times in five, though small ones can be far off."}, "notes": ["The gradients are for atoms at rest. Vzz is the tensor's principal value of largest size. A coupling is the size of eQVzz/h, for the isotope's tabulated quadrupole moment Q (Stone, IAEA, INDC(NDS)-0833, 2021). A site's number counts its element's sites in the structure's order.", "Spin–orbit coupling is left out, which can move the gradients at and beside Th. In our tests it moved some heavy elements' by next to nothing, and Bi's in Bi₂Se₃ by over half.", "We haven't compared a gradient at Th with measurement, so the known error doesn't cover it.", "The remaining notes are on the crystal's structure and ground state.", "r²SCAN puts Cu's and Ag's filled d levels too high, so such a compound's gap is typically 0.6 to 1.1 eV too narrow, and can close."], "values": {"sites": {"Na": {"Vzz_1e21_V_per_m2": 0.71, "asymmetry": 0.11, "isotope": "23Na", "quadrupole_coupling_size_MHz": 1.79, "highest_NQR_line_MHz": 0.896}, "Cu": {"Vzz_1e21_V_per_m2": 1.21, "asymmetry": 0.32, "Vzz_axis": "at 33° to its shortest bond (to S)", "isotope": "63Cu", "quadrupole_coupling_size_MHz": 6.45, "highest_NQR_line_MHz": 3.28}, "Th": {"Vzz_1e21_V_per_m2": 10.5, "asymmetry": 0.3, "isotope": "229Th", "quadrupole_coupling_size_MHz": 786, "highest_NQR_line_MHz": 232}, "S1": {"Vzz_1e21_V_per_m2": -5.92, "asymmetry": 0.18, "isotope": "33S", "quadrupole_coupling_size_MHz": 9.94, "highest_NQR_line_MHz": 5.0}, "S2": {"Vzz_1e21_V_per_m2": 4.81, "asymmetry": 0.14, "isotope": "33S", "quadrupole_coupling_size_MHz": 8.07, "highest_NQR_line_MHz": 4.05}}}, "structure": {"cell": {"a": 14.318, "b": 3.926, "c": 7.429, "beta": 115.57}, "sites": [["Na", "4i", 0.1351, 0, 0.5737], ["Cu", "4i", 0.3171, 0, 0.0119], ["Th", "2a", 0, 0, 0], ["S", "4i", 0.2148, 0, 0.1941], ["S", "4i", 0.4885, 0, 0.2564]], "relaxed_in": "r²SCAN", "starting_structure": "a calculated one, made by putting other elements into a structure from the Materials Project or the Crystallography Open Database and relaxing it with the learned potential PET-OMat"}, "ground_state": {"method": "r²SCAN", "program": "dft", "energy_above_hull_meV_per_atom": 28, "magnetic_order": "none"}, "notes_on_the_results": {"notes": ["By Löwdin's projections, Cu's d orbitals hold 9.79 electrons, and dxy + dx²−y² − (dxz + dyz)/2 − dz² is +0.03, with z along the axis of Vzz. These counts move charge from anions to cations, so they compare only between sites with like neighbours, and to about 0.03 electron. A positive imbalance makes Vzz more positive, but uneven p orbitals, which aren't counted, often outweigh it."]}, "run_times": {"this_property": ["r²SCAN single point with electric field gradients (9 atoms, 200 k-points): 20 s on 4 vCPUs (Intel Xeon).", "r²SCAN single point (9 atoms, 200 k-points): 24 s on 4 vCPUs (Intel Xeon).", "Together these used 2.9 vCPU-minutes."]}}